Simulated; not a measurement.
{"formula": "CaLaCuS3", "space_group": "Pnma", "property": "spin–orbit splittings at the band edges", "method": {"name": "r²SCAN with spin–orbit coupling", "program": "dft", "known_error": "In our tests on 11 semiconductors with no atom heavier than tellurium, r²SCAN's split-off energies were typically 5% under the measured ones (in Carrier and Wei, arXiv:cond-mat/0403409), while its gaps are usually too narrow, and its spin splittings have had only one test against measurement (Sakano et al., arXiv:1205.3005)."}, "notes": ["The bands, and so the gap, were made self-consistent with spin–orbit coupling, with no atom moved.", "The crystal has an inversion, which with time reversal keeps every level twofold, so no band's spins are split.", "Coordinates of k are in the reciprocal axes of the conventional cell.", "The remaining notes are on the crystal's structure and ground state.", "r²SCAN puts Cu's and Ag's filled d levels too high, so such a compound's gap is typically 0.6 to 1.1 eV too narrow, and can close."], "structure": {"cell": {"a": 11.117, "b": 4.007, "c": 11.462}, "sites": [["Ca", "4c", 0.1759, 0.25, 0.0106], ["La", "4c", 0.0128, 0.25, 0.6831], ["Cu", "4c", 0.2543, 0.25, 0.287], ["S", "4c", 0.1202, 0.25, 0.4421], ["S", "4c", 0.2807, 0.25, 0.6883], ["S", "4c", 0.4446, 0.25, 0.3673]], "relaxed_in": "r²SCAN", "starting_structure": "a calculated one from the Open Quantum Materials Database"}, "values": {"r²SCAN_gap_without_the_coupling_eV": 1.33, "r²SCAN_gap_with_the_coupling_eV": 1.33, "valence_top_at": "Γ", "conduction_bottom_at": "near k = (0, 0, 0.17)", "valence_spin_splitting_meV": 0, "valence_spin_splitting_coefficient_α_eV_Å": 0, "conduction_spin_splitting_meV": 0, "conduction_spin_splitting_coefficient_α_eV_Å": 0}, "ground_state": {"method": "r²SCAN", "program": "dft", "energy_above_hull_meV_per_atom": 25, "magnetic_order": "none"}, "notes_on_the_results": {"notes": ["Without the coupling, neither edge is a threefold level that lies clear of the other bands, so no split-off energy is given."]}, "run_times": {"this_property": ["r²SCAN+SOC single point with band energies (24 atoms, 20 k-points, with a search for the band edges over many further k-points): 47 s on 16 vCPUs (AMD EPYC)."]}}